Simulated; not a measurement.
{"formula": "MoNi5", "space_group": "P-62m", "property": "orbital make-up of the electronic states", "method": {"name": "r²SCAN, with Löwdin's projections of the states", "program": "our DFT code", "known_error": "In our tests on 61 crystals, our DFT code and VASP agreed within 0.05 eV on a centre and 1 point on a share nine times in ten, but another choice of orbitals often changes a share by 10 to 60% of itself, and typically moves a centre by 0.1 eV, or by 0.3 for an early metal's d and 0.7 for a metal's p."}, "notes": ["Our DFT code projects the states on free atoms' orbitals, made orthogonal by Löwdin's method, and our own script averages over energy, so counts and shares are approximate.", "A shell's centre is the mean energy of the middle 80% of its filled states, over all its element's atoms, and its marks are the means around their 10% and 90% points. Its count includes its share of the bonds, so a formally empty shell has one too.", "Energies are from the Fermi level, and states are counted down to −12 eV, or −17 for Mo 4d. A shell may have gaps between its marks, so its centre is a mean and needn't be a level. Weight in a distant band can pull a mark far out, and the centre too.", "Densities of states are of both spins, and are converged to about 5%, except beside narrow peaks and in dips. Those at the Fermi level are averaged over about 0.1 eV, so beside a steep edge they take in its tail.", "The rest of the states lies in shells that aren't named, such as most elements' outer s, or in no orbital, as between the atoms. Most metals' empty p shells aren't projected on, so their neighbours' counts and shares take in part of that weight."], "caution": "The crystal's structure or ground state is in some doubt; see the notes after the results.", "values": {"filled_shells": {"Mo 4d": {"electrons_per_atom": 5.4, "centre_eV": -3.49, "lower_mark_eV": -5.4, "upper_mark_eV": -1.0}, "Ni 3d": {"electrons_per_atom": 8.8, "centre_eV": -2.21, "lower_mark_eV": -4.2, "upper_mark_eV": -0.6}}, "states_at_the_fermi_level_per_eV_per_atom": 1.09, "mean_states_per_eV_per_atom_in_ranges_from_the_fermi_level": {"−1.5 to 0 eV": 1.63, "−0.3 to 0 eV": 1.12, "0 to 0.3 eV": 0.96, "0 to 1.5 eV": 0.8}, "shares_at_the_fermi_level_percent": {"Ni 3d": 74, "Mo 4d": 17, "the rest": 10}, "states_at_the_fermi_level_per_eV_per_atom_of_its_element": {"Mo 4d": 1.08, "Ni 3d": 0.97}}, "structure": {"cell": {"a": 4.36, "c": 4.076}, "sites": [["Mo", "1a", 0, 0, 0], ["Ni", "2c", "1/3", "2/3", 0], ["Ni", "3g", 0.3435, 0, 0.5]], "relaxed_in": "r²SCAN", "starting_structure": "a calculated one from the Alexandria database"}, "ground_state": {"method": "r²SCAN", "program": "our DFT code", "energy_above_hull_meV_per_atom": 44, "magnetic_order": "ferromagnetic", "kind_of_order_is_decided_in_this_method": false}, "notes_on_the_results": {"notes": ["Within 1.5 eV of the Fermi level the density of states, per eV and atom and averaged over about 0.1 eV, is highest (2.13) at the lower end of that range. Within 1.5 eV of the Fermi level it is lowest (0.46) at +1.20 eV.", "The remaining notes are on the crystal's structure and ground state.", "The magnetic order is undecided, since the lowest states are too close to rank with confidence. DFT often gives a metal weak moments that the real one lacks, so this one's may not be real."]}, "run_times": {"this_property": ["Our DFT code, r²SCAN single point with density of states (6 atoms, 900 k-points, 4,624-point k-mesh for the density of states, spin-polarised): 26 s on 16 vCPUs (AMD EPYC)."]}}